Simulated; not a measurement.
{"film": "amorphous In–Zn oxide (In:Zn = 2:1)", "defect": "an oxygen vacancy", "method": "Plane-wave PAW DFT in VASP 6.6.1, with the potentials In_d, Ga_d_GW, Zn, O and H, at 450 eV, in a periodic amorphous cell of about 72 metal atoms, made self-consistent at the one k-point (¼, ¼, ¼). Each run begins with a rough one in PBEsol, which in a charged cell gives a BRMIX warning, as it starts from neutral atoms. Every run is a single point at a structure that r²SCAN relaxed in our DFT code, in a cell that a learned potential had quenched. A defect's structure is a minimum from a search about one site. It needn't be the lowest there, nor its charge the stable one. The cell has one defect for about 100 O, and a uniform background cancels any charge. Its O are matched to the perfect film's by the least movement, which also names any vacant site, and a distance from the defect is from the nearest of that site and its H. r²SCAN and LAK are meta-GGAs, and HSE06 is a screened hybrid. A quadrupole coupling, as NMR sees it, is C_Q = eQV_zz/h, where V_zz is the largest principal value in size of the electric field gradient at the nucleus, with the atoms at rest and no spin. η is that tensor's asymmetry, from 0 to 1, and near 1 the sign of C_Q means little. Q is 2.85783 for ²H, −25.58 for ¹⁷O, 772 for ¹¹⁵In, 107 for ⁷¹Ga and 122 for ⁶⁷Zn, in mb (Pyykkö, Mol. Phys. 116, 1328, 2018), the last good to 8%. The cores are frozen, so their polarisation is left out. The atoms described are any H, any hydroxyl's O, the nearest metal to any H on metal and, where electrons are trapped, the nearby metal or pair of metals whose spheres gain most s electrons in r²SCAN. Beside an H, those must also match the metals that hold the electrons in our DFT code. If that leaves no O or no metal, the most changed one is added, which is that within 4 Å whose 1s level the defect moves most, up or down. In, Ga and Zn count as bonded to O within 2.65, 2.35 and 2.5 Å, and to H within 2.45, 2.2 and 2.25, and H to O within 1.3.", "film's_making": "The film is modelled by 8 cubic, periodic and stoichiometric cells of 168 atoms, with no surface and no hydrogen of their own. A learned potential cooled each from a melt, at 30 K/ps from 1,900 to 700 K, at no pressure. Most compositions were cooled more slowly, but those like this one then tend to crystallise. r²SCAN relaxed the cells to zero pressure, though a cube keeps a shear stress of about 1 GPa, and aged them: it put a vacancy (neutral, and +2) or a proton at each O, or a hydride beside each metal atom, relaxed, undid that and relaxed again, and kept any form that was over 0.04 eV lower with no O–O or metal–metal bond. A wider search can still find lower ones. A sputtered or ALD film isn't made so, and its structure may differ.", "known_errors": "Against PySCF's r²SCAN with all electrons in 11 small molecules, the gradients at In, Ga and Zn were on average 10 to 12% too small with the usual potentials, and 2 to 4% with semicore ones, which free the next s and p shells. With either they were about 4% too small at O, and 3% too large at H. In four cells of amorphous InGaZnO₄, semicore potentials raised In's by 10%, Ga's by 9% and Zn's by 4%. No value here is corrected for that. In five defects' cells with the usual potentials, a cutoff of 600 eV or four k-points moved an element's in r²SCAN by under 1% on average. No larger cell was tried, and no second code has repeated a film.", "lab_check": "Against seven measured couplings of Zn, Ga and O in crystalline oxides and hydroxides, r²SCAN's median miss was 20%, which misses our bar of 15%, LAK's 20% and HSE06's 18%. r²SCAN's were 20 to 26% too small at three Ga, 43% at the one Zn, and up to 17% too large at three O. With semicore potentials, which we tried afterwards, its median miss was 18%. We found none at In or H, or in a film.", "series": "Quadrupole couplings: oxygen vacancies in amorphous In–Zn oxide (In:Zn = 2:1)", "cell": {"name": "cell 7, site 121", "atoms_with_no_defect": "In48 Zn24 O96", "side_Å": 13.01, "film's_density_g/cm³": 6.48}, "charge": "+2", "metals_about_the_vacant_site_in_the_perfect_film": "In2Zn2", "atoms_within_4_Å_of_the_defect_or_described_below,_by_their_numbers_in_this_cell,_xyz_in_Å": "the vacant site: 0.00 0.00 0.00; Zn 65: 0.03 -0.40 2.06; In 37: -2.30 0.58 0.22; O 84: -1.30 1.28 -1.60; Zn 48: -0.64 -2.24 -0.90; In 7: 0.07 2.62 -0.52; O 99: -1.22 2.13 1.09; O 158: -1.82 -0.85 1.82; O 110: 1.29 -2.01 -1.37; O 118: 1.68 1.59 -1.54; O 119: 1.67 -1.39 1.75; O 140: -2.24 -1.25 -1.30; In 18: 2.10 -0.32 -2.33; O 160: -0.58 -3.35 0.79; O 95: 0.55 0.99 3.32; In 5: 3.11 1.63 0.10; O 130: 3.49 -0.32 -0.46; O 78: 1.65 3.14 0.78; In 10: -1.84 -0.16 -3.16; In 4: 2.81 -2.36 0.07; O 166: 0.26 -1.02 -3.56", "nuclei": [{"nucleus": "¹⁷O of atom 84", "is": "the most changed O within 4 Å", "neighbours_(and_how_many_O_each_metal_has)": "Zn at 1.96 Å (4 O), In at 2.18 Å (5 O), In at 2.19 Å (6 O), In at 2.20 Å (5 O)", "from_the_defect_Å": 2.42, "in_the_perfect_film": "Zn at 1.89 Å (4 O), In at 2.11 Å (6 O), In at 2.18 Å (6 O), In at 2.27 Å (6 O)", "moved_from_there_Å": 0.25, "in_the_perfect_film_in_r²SCAN": {"C_Q_MHz": -2.2, "η": 0.61}, "C_Q_MHz": {"r²SCAN": 1.97, "LAK": 1.81, "HSE06": 2.1}, "η": {"r²SCAN": 0.82, "LAK": 0.86, "HSE06": 0.83}}, {"nucleus": "⁶⁷Zn of atom 65", "is": "the most changed metal within 4 Å", "neighbours": "O at 1.92, 1.93 and 1.94 Å; nearest metal In at 2.83 Å", "from_the_defect_Å": 2.1, "in_the_perfect_film": "O at 1.90, 1.96, 2.01 and 2.11 Å; nearest metal In at 2.93 Å", "moved_from_there_Å": 0.26, "in_the_perfect_film_in_r²SCAN": {"C_Q_MHz": 22.3, "η": 0.97}, "C_Q_MHz": {"r²SCAN": 46.4, "LAK": 47.4, "HSE06": 46.9}, "η": {"r²SCAN": 0.24, "LAK": 0.23, "HSE06": 0.26}}], "other_atoms_within_4_Å": {"columns": "the atom (and its neighbours), its distance from the defect in Å, C_Q in MHz in the perfect film in r²SCAN, the same here in r²SCAN, LAK and HSE06, and η here in r²SCAN", "rows": ["In 37 (5 O, was 6 O) 2.38 -233 -291 -288 -308 0.71", "Zn 48 (4 O, was 5 O) 2.50 14.1 -18.0 -18.3 -18.8 0.44", "In 7 (5 O, was 6 O) 2.67 176 158 155 165 0.91", "O 99 (In3) 2.69 5.69 5.17 4.84 5.46 0.40", "O 158 (In3Zn) 2.71 2.63 2.67 2.48 2.83 0.94", "O 110 (In3Zn) 2.76 2.29 -2.43 -2.29 -2.49 0.70", "O 118 (In4) 2.78 1.60 1.67 1.50 -1.83 0.99", "O 119 (In3Zn) 2.78 2.55 2.16 2.02 2.27 0.94", "O 140 (In3Zn) 2.87 4.23 3.27 3.14 3.35 0.44", "In 18 (6 O) 3.15 -247 -208 -207 -220 0.53", "O 160 (In2Zn2) 3.49 2.47 3.05 2.76 3.26 0.20", "O 95 (InZn3) 3.51 2.43 -2.27 -2.14 -2.42 0.90", "In 5 (5 O) 3.52 196 203 200 211 0.85", "O 130 (In4) 3.54 -2.21 -2.18 -2.01 -2.32 0.92", "O 78 (In3Zn) 3.63 1.37 -1.81 -1.75 -1.83 0.81", "In 10 (6 O) 3.66 191 -156 -154 -166 0.83", "In 4 (6 O) 3.67 121 110 108 114 0.47", "O 166 (In4) 3.71 -1.55 2.00 -1.88 2.14 0.92"]}, "run_times": ["r²SCAN ground state, with core levels and field gradients, in VASP, 2 runs (167 to 168 atoms): 639 to 737 s each on 16 vCPUs (AMD EPYC, Intel Xeon).", "LAK ground state, with core levels and field gradients, in VASP (167 atoms): 946 s on 16 vCPUs (Intel Xeon).", "HSE06 ground state, with core levels and field gradients, in VASP (167 atoms): 2,639 s on 16 vCPUs (Intel Xeon)."]}